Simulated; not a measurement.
{"formula": "VAu2", "space_group": "Immm", "property": "relaxed structure and ground state", "method": {"name": "AM05", "program": "VASP 6.6.1", "in_general": "The crystal is relaxed with density functional theory in VASP, a plane-wave PAW code, using AM05, a GGA functional, with spin. DFT starts from a learned potential's guess (PET-MAD or PET-OMat) where that lies near the starting structure, and from the starting structure too where the guess goes far. A few collinear magnetic orders are tried wherever a moment survives, and the relaxation keeps the starting symmetry unless such an order lowers it. All this is at 0 K, for perfectly ordered crystals, without zero-point energy, spin–orbit coupling, a Hubbard U or long-range dispersion forces. VASP gives the energies, forces and stresses, and our own optimiser moves the atoms and the cell, with the stress corrected for the finite cutoff.", "caveats": ["It is sometimes given in Amm2, a subgroup of this structure's Cmcm."]}, "structure": {"cell": {"a": 2.949, "b": 3.833, "c": 8.351}, "sites": [["V", "2a", 0, 0, 0], ["Au", "4i", 0, 0, 0.3361]], "relaxed_in": "AM05", "starting_structure": "a measured one from the Crystallography Open Database", "before_relaxation": {"space_group": "Cmcm", "cell": {"a": 8.482, "b": 4.81, "c": 4.684}, "sites": [["V", "4c", 0, 0.22, 0.25], ["Au", "8g", 0.17, 0.72, 0.25]]}}, "values": {"volume_Å3_per_atom": 15.73, "density_g_per_cm3": 15.65, "formation_energy_eV_per_atom": -0.026, "band_gap_eV": 0.0, "magnetic_order": "antiferromagnetic", "net_spin_moment_μB_per_formula_unit": 0.0, "largest_atomic_spin_moment_μB": 1.6}, "measured": ["The calculation began from the structure of COD 1510476 (Zeitschrift für Metallkunde 53, 433, 1962)."], "notes_on_the_results": {"notes": ["Relaxed VAu₂: space group Immm, 3 atoms in the primitive cell, 15.73 Å³ per atom, 15.65 g/cm³", "The crystal began in space group Cmcm with 6 atoms in the primitive cell, and ended within 0.03 Å of this higher symmetry.", "Neighbours: V has 10 Au (8 at 2.78 and 2 at 2.81 Å) and 2 V at 2.95 Å [cuboctahedron]. Au has 7 Au (1 at 2.74, 4 at 2.81 and 2 at 2.95 Å) and 5 V (4 at 2.78 and 1 at 2.81 Å) [cuboctahedron].", "DFT ends in this structure both from the starting structure and from a learned potential's guess.", "Formation energy: −0.026 eV per atom, from bcc V (space group Im-3m) and fcc Au (space group Fm-3m).", "Magnetism: antiferromagnetic, with no net moment. Spins are opposed in all of the V–V pairs at 2.95 Å and in none at 3.83 Å. The spins form alternating (1 0 −1) layers, 2.8 Å apart. The moments within atomic spheres, whose radii are about 0.4 of each atom's shortest bond and so grow with it, are V ±1.60 μB.", "This is the lowest state found from 17 collinear starts. On one structure from earlier in the search, far from the final one, rougher runs with fewer k-points give the states these energies in meV per V, by the share of V–V pairs that are opposed: none at 3.42 Å and 2/3 at 4.83 Å, −79; this order (half at 3.42 Å and 2/3 at 4.83 Å), −69; half at 3.42 Å and 1/3 at 4.83 Å, −41; parallel, 0; all at 3.42 Å and 1/3 at 4.83 Å, +27. With each relaxed and with the full k-points, this state lies 103 meV per V below parallel spins. The order that is lowest in the list ends 49 meV per V above this one.", "Band gap (AM05): none, so it is a metal. The density of states at the Fermi level, averaged over about 0.1 eV, is 0.83 per eV per atom."]}, "run_times": {"this_calculation": ["VASP, AM05 single point, 30 runs: from 27 s (6 atoms, 72 k-points, spin-polarised, light settings) to 10 min (12 atoms, 128 k-points, spin-polarised, light settings) on 16 vCPUs, summing to 98 min.", "VASP, AM05 single point (24 atoms, 84 k-points, spin-polarised, light settings): 13 min on 32 vCPUs (Intel Xeon).", "The learned potential PET-OMat, finite-difference Hessian to precondition DFT's relaxation, 9 runs: from 7 s (6 atoms) to 11 s (12 atoms) on 4 vCPUs, summing to 77 s.", "VASP, AM05 relaxation, 9 runs (spin-polarised): from 5.2 min (6 atoms, 96 k-points, 6 steps) to 87 min (12 atoms, 96 k-points, 16 steps) on 16 vCPUs, summing to 4.2 h.", "VASP, AM05 single point with band energies (6 atoms, 512 k-points, bands at 654 k-points, spin-polarised): 15 min on 16 vCPUs (AMD EPYC).", "Together these used 104 vCPU-hours."]}}